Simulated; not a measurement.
{"formula": "NiRh2S4", "space_group": "Imma", "property": "electric field gradients and quadrupole couplings", "method": {"name": "r²SCAN", "program": "our DFT code", "known_error": "In our tests on 74 crystals, 83 quadrupole couplings of various elements lay typically 10% from the measured ones, and within 25% four times in five, though small ones can be far off."}, "notes": ["The gradients are for atoms at rest. Vzz is the tensor's principal value of largest size. A coupling is the size of eQVzz/h, for the isotope's tabulated quadrupole moment Q (Stone, IAEA, INDC(NDS)-0833, 2021). A site's number counts its element's sites in the structure's order.", "The gradient at Ni is less sure than the known error says. In our repeats of gradients over 0.3 × 10²¹ V/m² that passed our other checks, our DFT code's and VASP's sizes differed by over a quarter at 17 of 48 sites of Ni and 12 of 44 of Ir, against 4% of all others."], "caution": "Some of these results are doubtful; see the notes after them.", "structure": {"cell": {"a": 6.806, "b": 6.888, "c": 9.663}, "sites": [["Ni", "4c", 0.25, 0.25, 0.25], ["Rh", "4a", 0, 0, 0], ["Rh", "4e", 0, 0.25, 0.6273], ["S", "8h", 0, 0.0221, 0.2442], ["S", "8i", 0.2343, 0.25, 0.0133]], "relaxed_in": "r²SCAN", "starting_structure": "a calculated one from the Alexandria database"}, "values": {"sites": {"Ni": {"Vzz_1e21_V_per_m2": -2.19, "asymmetry": 0.47, "isotope": "61Ni", "quadrupole_coupling_size_MHz": 8.58, "highest_NQR_line_MHz": 4.44}, "Rh1": {"Vzz_1e21_V_per_m2": -3.87, "asymmetry": 0.02}, "Rh2": {"Vzz_1e21_V_per_m2": -2.31, "asymmetry": 0.88}, "S1": {"Vzz_1e21_V_per_m2": 2.65, "asymmetry": 0.5, "Vzz_axis": "towards a neighbouring Rh", "isotope": "33S", "quadrupole_coupling_size_MHz": 4.45, "highest_NQR_line_MHz": 2.32}, "S2": {"Vzz_1e21_V_per_m2": 3.46, "asymmetry": 0.21, "Vzz_axis": "at 12° to its shortest bond (to Rh)", "isotope": "33S", "quadrupole_coupling_size_MHz": 5.8, "highest_NQR_line_MHz": 2.92}}}, "ground_state": {"method": "r²SCAN", "program": "our DFT code", "energy_above_hull_meV_per_atom": 79, "magnetic_order": "none"}, "notes_on_the_results": {"notes": ["By Löwdin's projections, S1's p orbital along the axis of Vzz holds 1.43 electrons, and the two across it 1.51 each on average; S2's p orbital along the axis of Vzz holds 1.42 electrons, and the two across it 1.49 each on average. These counts move charge from anions to cations, so they compare only between sites with like neighbours, and to about 0.03 electron. In our tests an imbalance of under 0.2 electron followed the gradient poorly.", "At Ni, Rh1 and Rh2, a coarser mesh of k-points may change the gradient by up to a quarter, or by 0.04 × 10²¹ V/m² where it is small.", "Where the asymmetry is near 1, Vzz's sign and axis say little.", "The remaining notes are on the crystal's structure and ground state.", "The crystal lies 79 meV per atom above another structure of this formula, one from the Materials Project in space group Fd-3m."]}, "run_times": {"this_property": ["Our DFT code, r²SCAN single point with electric field gradients, 2 runs (14 atoms): 12 s (400 k-points) and 33 s (10×10×10 k-mesh) on 16 vCPUs (Intel Xeon).", "Our DFT code, r²SCAN single point (14 atoms, 400 k-points): 18 s on 16 vCPUs (Intel Xeon).", "Together these used 17 vCPU-minutes."]}}